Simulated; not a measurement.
{"formula": "EuAl4", "space_group": "I4/mmm", "property": "Bader charges", "method": {"name": "r²SCAN, with Bader's analysis of the density", "program": "our DFT code", "known_error": "In our tests on over 100 crystals, our DFT code's and VASP's mean charges of an element differed by 0.01 e in the median, and by about 0.3 e at most, in perchlorates, where our DFT code's match a calculation with all the electrons."}, "notes": ["A Bader charge is not an oxidation state: in a salt it's usually smaller, and in an alloy it also counts how the atoms share the space.", "Our own script averages the atoms' charges, and gives any maximum of the density on a bond between two like atoms of a non-metal or metalloid to those atoms.", "Electrons between the atoms, as in an electride, count as an atom's unless the density has a maximum there.", "The remaining notes are on the crystal's structure and ground state.", "r²SCAN puts Eu's filled 4f levels too high, which narrows the gap of a compound of divalent Eu or closes it, and its volume can be 5% too small.", "r²SCAN can choose the wrong magnetic order in a metal."], "caution": "Some of these results are doubtful; see the notes after them.", "values": {"mean_charges_e": {"Eu": 1.23, "Al": null}, "mean_basin_volumes_Å3": {"Eu": 21.1, "Al": 20.2}, "electrons_outside_the_atoms_per_formula_unit": null}, "structure": {"cell": {"a": 4.339, "c": 11.163}, "sites": [["Eu", "2a", 0, 0, 0], ["Al", "4d", 0, 0.5, 0.25], ["Al", "4e", 0, 0, 0.3859]], "relaxed_in": "r²SCAN", "starting_structure": "a calculated one from the Materials Project"}, "ground_state": {"method": "r²SCAN", "program": "our DFT code", "energy_above_hull_meV_per_atom": 0, "magnetic_order": "ferromagnetic", "kind_of_order_is_decided_in_this_method": false}, "notes_on_the_results": {"notes": ["The density has maxima away from the nuclei, whose 0.50 electrons per formula unit belong to no atom.", "Some are so faint that a small change of the density could remove them. Al has −0.18 e with them and about −0.31 without, so its charge is not settled.", "The basins leave out 3% of the cell, where the density is under 0.001 electrons per bohr³ or belongs to no atom.", "The remaining notes are on the crystal's structure and ground state.", "The magnetic order is undecided, since the lowest states are too close to rank with confidence."]}, "run_times": {"this_property": ["Our DFT code, r²SCAN single point with Bader charges (5 atoms, 1,024 k-points, spin-polarised): 23 s on 4 vCPUs (AMD EPYC)."]}}